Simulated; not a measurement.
{"formula": "Pt5AgSi", "space_group": "P4/mmm", "property": "surface energy and work function", "of": {"face": "(1 0 1)", "terminations": ["Pt, with Pt at 0.70 Å and Pt at 1.02 Å beneath it as cut", "Pt, with Pt at 0.32 Å and AgSi at 1.02 Å beneath it as cut"]}, "method": {"name": "r²SCAN on a slab", "program": "dft", "known_error": "In our r²SCAN tests, work functions were 0.2 eV too low on average and up to 0.7 (37 faces of 16 crystals), and five elements' mean surface energies within 21% of measurement; compounds' are untested."}, "notes": ["The surface stress is rough: in our test on one face of a metal, it went from 0.8 to 1.9 N/m with the mesh and the thickness.", "The cut breaks 28.3 Pt–Pt (2.78 to 2.90 Å), 12.6 Pt–Ag (2.78 to 2.88 Å) and 6.3 Pt–Si (2.44 Å) bonds per nm², for the two new faces together.", "The slab's two sides differ, so its energy and stress are their means, and any pair of numbers is in the order of the terminations.", "The slab is bare and stoichiometric. A learned potential (PET-OMat) chose its cut and starting positions, from which r²SCAN relaxed it, with its middle held. A reconstruction may have been missed, and no other thickness was tried.", "The values leave out spin–orbit coupling."], "values": {"mean_surface_energy_J_per_m2": 1.78, "work_function_eV": [5.14, 5.05], "mean_tensile_surface_stress_averaged_over_directions_N_per_m": 1.4, "outer_atoms_move_out_from_slab_middle_A": [{"Pt": -0.18}, {"Pt": -0.17}]}, "structure": {"cell": {"a": 3.925, "c": 7.103}, "sites": [["Pt", "1a", 0, 0, 0], ["Pt", "4i", 0, 0.5, 0.2958], ["Ag", "1c", 0.5, 0.5, 0], ["Si", "1b", 0, 0, 0.5]], "relaxed_in": "r²SCAN", "starting_structure": "a calculated one from the Materials Project", "slab": {"atoms": 28, "thickness_A": 13.7, "surface_cell": {"a": 3.92, "b": 8.12, "gamma": 90.0}}}, "ground_state": {"method": "r²SCAN", "program": "dft", "energy_above_hull_meV_per_atom": 52, "magnetic_order": "none"}, "notes_on_the_results": {"notes": ["Another cut of this face gives 1.78 J/m², as the mean of its two sides.", "Another cut of this face gives 1.71 J/m²."]}, "run_times": {"this_property": ["The learned potential PET-OMat, first guess at the structure, which DFT may not use (7 atoms): 11 s on 4 vCPUs (AMD EPYC).", "The learned potential PET-OMat, screening and relaxations of candidate slabs, 4 runs (at most 112 atoms): from 33 s (1 face) to 2.0 min (13 faces) on 16 vCPUs, summing to 4.3 min.", "r²SCAN relaxation in a fixed cell, 6 runs (cell with vacuum): from 18 s (28 atoms, 49 k-points, 4 steps) to 2.2 min (56 atoms, 25 k-points, 6 steps) on 16 vCPUs, summing to 7.0 min.", "r²SCAN single point, 8 runs: from 12 s (14 atoms, 833 k-points) to 1.9 min (28 atoms, 98 k-points, cell with vacuum) on 16 vCPUs, summing to 7.9 min.", "r²SCAN single point, 2 runs (7 atoms): 55 s (1,904 k-points) and 1.9 min (1,862 k-points) on 4 vCPUs (Intel Xeon).", "r²SCAN single point (14 atoms, 10×10×10 k-mesh): 26 s on 4 vCPUs (Intel Xeon 6975P-C).", "Together these used 5.3 vCPU-hours.", "These runs were for 6 cuts of its faces together."]}}